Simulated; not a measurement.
{"formula": "Sb3SeS3", "space_group": "P-1", "property": "one free layer's structure and bands, and the energy to peel it off the crystal", "method": {"name": "r²SCAN+rVV10", "program": "dft", "known_error": "In our tests its exfoliation energies lay within the wide scatter of measurements for three crystals and 35% under the one measurement for a fourth, and of gapless layers only graphene has been compared, whose work function it put 0.3 eV too low."}, "notes": ["The layer's values leave out spin–orbit coupling.", "The layer was relaxed with about 14 Å of vacuum between its images, keeping its symmetry, and wasn't tested for distortions or unstable vibrations. Its cell is converged to about 0.3% by its stress, with any steps made between relaxations in fixed cells.", "The space group and the ground state are the bulk crystal's, as are the sizes of the errors in the later notes, though their warnings about the method hold for the layer too."], "caution": "Some of these results are doubtful; see the notes after them.", "values": {"exfoliation_energy_meV_per_Å2": 19.5, "exfoliation_energy_meV_per_atom": 66, "layer_band_gap_eV": 0.0, "layer_states_at_fermi_level_per_eV_per_atom": 0.11, "layer_work_function_eV": 4.84, "layer_magnetic_order": "none", "layer_thickness_between_outermost_nuclei_Å": 6.28, "layer_strain_when_freed_percent": {"least": -5.1, "greatest": 3.0}, "layer_spacing_in_the_crystal_Å": 8.25, "shortest_contact_between_layers_Å": 3.25}, "structure": {"free_layer": {"layer_group_in_its_standard_setting": "p-1", "cell": {"a": 6.232, "b": 7.542, "gamma": 102.68}, "columns": ["element", "x", "y", "height_Å"], "atoms": [["Sb", 0.7598, 0.3126, -2.651], ["Sb", 0.2868, 0.184, -1.445], ["Sb", 0.2336, 0.6727, -1.294], ["Sb", 0.7664, 0.3273, 1.294], ["Sb", 0.7132, 0.816, 1.445], ["Sb", 0.2402, 0.6874, 2.651], ["Se", 0.2635, 0.9224, -3.142], ["Se", 0.7365, 0.0776, 3.142], ["S", 0.2176, 0.4086, -3.095], ["S", 0.8215, 0.5928, -1.327], ["S", 0.8425, 0.1086, -0.938], ["S", 0.1575, 0.8914, 0.938], ["S", 0.1785, 0.4072, 1.327], ["S", 0.7824, 0.5914, 3.095]], "relaxed_in": "r²SCAN+rVV10"}, "bulk_crystal": {"cell": {"a": 6.264, "b": 7.832, "c": 8.248, "alpha": 88.68, "beta": 88.69, "gamma": 73.18}, "sites": [["Sb", "2i", 0.2327, 0.3054, 0.1444], ["Sb", "2i", 0.2638, 0.3205, 0.6832], ["Sb", "2i", 0.2583, 0.8072, 0.1735], ["Se", "2i", 0.2084, 0.0671, 0.3726], ["S", "2i", 0.1848, 0.5876, 0.368], ["S", "2i", 0.1859, 0.5831, 0.8612], ["S", "2i", 0.2046, 0.1036, 0.8916]], "relaxed_in": "r²SCAN+rVV10", "starting_structure": "a calculated one from the Alexandria database"}}, "ground_state": {"method": "r²SCAN+rVV10", "program": "dft", "energy_above_hull_meV_per_atom": 97, "magnetic_order": "none"}, "notes_on_the_results": {"notes": ["The shortest contact between the crystal's layers is Sb–S, which may be partly a chemical bond, unlike those in the van der Waals crystals of our tests."]}, "run_times": {"this_property": ["r²SCAN+rVV10 single point, 13 runs (14 atoms): from 15 s (63 k-points, cell with vacuum) to 57 s (504 k-points) on 16 vCPUs (AMD EPYC), summing to 8.0 min.", "r²SCAN+rVV10 relaxation in a fixed cell, 9 runs (14 atoms, 63 k-points, cell with vacuum): from 21 s (6 steps) to 40 s (8 steps) on 16 vCPUs (AMD EPYC), summing to 5.0 min.", "r²SCAN+rVV10 single point with band energies (14 atoms, 72 k-points, bands at 134 k-points, cell with vacuum): 50 s on 16 vCPUs (AMD EPYC).", "Together these used 3.7 vCPU-hours."]}}